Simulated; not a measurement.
{"formula": "AuTc(PO4)2", "space_group": "P-1", "property": "effective masses", "method": {"name": "r²SCAN without spin–orbit coupling or phonons, as the bare bands' conductivity masses, averaged over each edge's carriers at 300 K", "program": "The DFT code and BoltzTraP2 26.3.1"}, "notes": ["A carrier's mass is the harmonic mean over directions.", "The distance to the next band is the least at one k-point, among the states within 0.1 eV of the edge.", "A density-of-states mass is that of one band with both spins which would hold as many carriers.", "Spin–orbit coupling on its heavy atoms can change the masses markedly.", "The moments are held in their order, which a real crystal may have lost at 300 K. Another order, even of nearly the same energy, can halve or double a heavy mass.", "Coordinates of k are in the reciprocal axes of the conventional cell.", "The remaining notes are on the crystal's structure and ground state.", "r²SCAN can choose the wrong magnetic order, or give one to a crystal that really has none."], "caution": "Some of these results are doubtful; see the notes after them.", "values": {"electron_mass_mₑ": 5.6, "electron_masses_by_direction_mₑ": {"at 13° from [10−1]": 3.4, "at 16° from the normal to the ac plane": 5.6, "at 27° from [101]": 14}, "electron_density_of_states_mass_mₑ": 4.3, "effective_density_of_conduction_states_at_300_K_per_cm3": 2.2e+20, "conduction_bottom_at": "zone-boundary point k = (0, 0, 0.5)", "distance_to_the_next_conduction_band_of_its_spin_eV": 2.3, "distance_to_the_conduction_bottom_of_the_other_spin_eV": 0.94, "hole_mass_mₑ": 1.4, "hole_masses_by_direction_mₑ": {"at 9° from [101]": 0.71, "at 16° from the normal to the ac plane": 2.1, "at 22° from [10−1]": 5.0}, "hole_density_of_states_mass_mₑ": 1.2, "effective_density_of_valence_states_at_300_K_per_cm3": 3.1e+19, "valence_top_at": "zone-boundary point k = (0.5, 0.5, 0.5)", "distance_to_the_next_valence_band_of_its_spin_eV": 0.45, "distance_to_the_valence_top_of_the_other_spin_eV": 0.21}, "structure": {"cell": {"a": 4.725, "b": 5.059, "c": 7.386, "alpha": 79.5, "beta": 86.43, "gamma": 63.82}, "sites": [["Au", "1a", 0, 0, 0], ["Tc", "1b", 0, 0, 0.5], ["P", "2i", 0.3545, 0.3052, 0.715], ["O", "2i", 0.2223, 0.2181, 0.565], ["O", "2i", 0.2246, 0.2598, 0.9048], ["O", "2i", 0.2768, 0.8931, 0.2784], ["O", "2i", 0.2997, 0.6329, 0.6619]], "relaxed_in": "r²SCAN", "starting_structure": "a calculated one from the Alexandria database"}, "ground_state": {"method": "r²SCAN", "program": "dft", "energy_above_hull_meV_per_atom": 62, "magnetic_order": "ferrimagnetic"}, "notes_on_the_results": {"notes": ["HSE06 puts the conduction bottom at zone-boundary point k = (0.5, 0.5, 0), so the electrons' masses may differ from these.", "The gap of these bands, 0.68 eV, is well under HSE06's, 1.96, so their edges may be other states than the real ones, or have other shapes.", "The remaining notes are on the crystal's structure and ground state.", "The crystal's relaxation began in space group C2/m with 12 atoms in the primitive cell, and didn't keep that symmetry.", "Without a U, the gap in r²SCAN of a compound with moments on an open d shell can be several times too narrow."], "on_the_method": {"known_error": "We have no test on magnets or on bands as narrow as its electrons', whose masses depend strongly on the functional, and whose real carriers often hop as small polarons."}}, "run_times": {"this_property": ["r²SCAN single point with band energies, 6 runs (12 atoms, 280 k-points, spin-polarised): from 11 s (bands at 170 k-points) to 57 s (bands at 320 k-points) on 16 vCPUs, summing to 2.4 min.", "BoltzTraP2, band interpolation and Boltzmann transport (12 atoms, 4 bands, 687 irreducible k-points): 12 s on 4 vCPUs (Intel Xeon).", "Together these used 39 vCPU-minutes."]}}